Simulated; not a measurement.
{"formula": "CaScMo2O8", "space_group": "I-4", "property": "magnetic ordering temperature, exchange couplings and magnons", "method": {"name": "r²SCAN+U (U = 2.7 eV on Mo) fit to collinear orders' energies, with a classical Monte Carlo", "program": "The DFT code and UppASD 6.0.2", "known_error": "On oxides and fluorides with a U it was mostly too low, and came within a quarter of the measured ordering temperature for 7 of 9 in our first test but only 1 of 11 in a second, where it gave 0.1 to 2 times the measured one, and it was far too high for a ferromagnetic iodide."}, "notes": ["These values belong to the calculated collinear order, which may well not be the real one, and another order would have others.", "The couplings are from the energies of collinear orders, with the relaxed crystal held. 6 runs were made, in cells of up to 24 atoms. The k-meshes have 32 to 40 points.", "They are fitted to E = −Σ J e·e over pairs of unit vectors, so a positive J favours parallel spins. There are 3 couplings, out to 7.2 Å, which take in those of longer bonds. They have as many terms as there are energies, so nothing tests the fit.", "The model leaves out anisotropy, which can hold a collinear order against a small gain.", "The Curie–Weiss temperature is much rougher than an ordering temperature, and can have the wrong sign where couplings compete.", "A coupling's neighbours are the number of such pairs that an atom of its first site has, on average.", "With the same couplings, quantum spins S would have mean-field and Curie–Weiss temperatures (S + 1)/S times as large as these classical ones.", "With a U the couplings and magnons may still be too strong. Classical spins order too low, which can hide that in the temperature.", "An element's sites are numbered as they come in the structure.", "The remaining notes are on the crystal's structure and ground state.", "The gap in r²SCAN+U may be too narrow, but a U on Mo or W can also open a gap in a crystal that is really a metal.", "r²SCAN+U can choose the wrong magnetic order, or give one to a crystal that really has none.", "A U can give moments to a compound with one d electron that really has none, as it does the metal SrVO₃, and VO₂, whose ions really pair."], "caution": "Some of these results are doubtful; see the notes after them.", "structure": {"cell": {"a": 5.067, "c": 11.047}, "sites": [["Ca", "2a", 0, 0, 0], ["Sc", "2c", 0, 0.5, 0.25], ["Mo", "2b", 0, 0, 0.5], ["Mo", "2d", 0, 0.5, 0.75], ["O", "8g", 0.1648, 0.2445, 0.4123], ["O", "8g", 0.1895, 0.761, 0.8288]], "relaxed_in": "r²SCAN+U (U = 2.7 eV on Mo)", "starting_structure": "a calculated one from the Alexandria database"}, "values": {"neel_temperature_K": 3.7, "mean_field_temperature_K": 8.2, "curie_weiss_temperature_K": -4.5, "model_keeps_the_order": false, "magnon_bandwidth_meV": null, "mean_spins_with_what_they_induce_μB": {"Mo2": 1.0}, "chief_couplings": [{"pair": "Mo2–Mo2", "distance_Å": 5.07, "neighbours": 4, "spins": "half opposed", "J_meV": 0.16}, {"pair": "Mo2–Mo2", "distance_Å": 6.58, "neighbours": 8, "spins": "half opposed", "J_meV": 0.04}, {"pair": "Mo2–Mo2", "distance_Å": 7.17, "neighbours": 4, "spins": "opposed", "J_meV": -0.53}]}, "ground_state": {"method": "r²SCAN+U", "program": "dft", "energy_above_hull_meV_per_atom": 64, "magnetic_order": "antiferromagnetic"}, "notes_on_the_results": {"notes": ["All of one atom's couplings add up to: Mo2 +2.12 meV. In such a sum each counts as positive where it favours this order. In the model, parallel spins lie 1.6 meV per spin above this order, with the structure held.", "Cooled in UppASD, the model ends in a spiral or canted state, under 0.01 meV per spin below this order. That gain is 0.3% of the cooled state's energy. In that state the Mo2–Mo2 pairs at 6.58 Å that are opposed in this order have a mean cosine of −0.09, and the Mo2–Mo2 pairs at 6.58 Å that are parallel in this order have a mean cosine of +0.17.", "In a classical Monte Carlo (UppASD) the cooled state orders at 3.7 K, against 8.2 K in mean field. That state isn't the collinear order that was calculated, but is nearly level with it and has no net moment either, so its temperatures are taken for the crystal's. In one direction its order has next to no stiffness, since its layers or chains are hardly coupled or since couplings cancel, and a lone layer or chain of such spins never quite orders. So the Monte Carlo's figure is only an estimate: the temperature at which the order spreads across the finite sample that was simulated, or across one of its layers. Whether and where the real crystal orders would depend on its anisotropy and on quantum fluctuations, which are left out."]}, "run_times": {"this_property": ["r²SCAN+U single point, 2 runs (24 atoms, 40 k-points, spin-polarised): 17 to 19 s each on 16 vCPUs (AMD EPYC).", "r²SCAN+U single point, 4 runs (24 atoms, 32 k-points, spin-polarised): 21 to 39 s each on 4 vCPUs (AMD EPYC), summing to 1.9 min.", "UppASD, classical Heisenberg Monte Carlo temperature scan with the model's ground state and spin waves (2 spins and 16 couplings per cell, supercells of some thousands of spins): 56 s on 16 vCPUs (Intel Xeon).", "Together these used 32 vCPU-minutes."]}}